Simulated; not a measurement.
{"formula": "Sr2Ca3Rh2", "space_group": "C2/m", "property": "orbital make-up of the electronic states", "method": {"name": "r²SCAN, with Löwdin's projections of the states", "program": "our DFT code", "known_error": "In our tests on 61 crystals, our DFT code and VASP agreed within 0.05 eV on a centre and 1 point on a share nine times in ten, but another choice of orbitals often changes a share by 10 to 60% of itself, and typically moves a centre by 0.1 eV, or by 0.3 for an early metal's d and 0.7 for a metal's p."}, "notes": ["Our DFT code projects the states on free atoms' orbitals, made orthogonal by Löwdin's method, and our own script averages over energy, so counts and shares are approximate.", "A shell's centre is the mean energy of the middle 80% of its filled states, over all its element's atoms, and its marks are the means around their 10% and 90% points. Its count includes its share of the bonds, so a formally empty shell has one too.", "Energies are from the Fermi level, and states are counted down to −12 eV. A shell may have gaps between its marks, so its centre is a mean and needn't be a level. Weight in a distant band can pull a mark far out, and the centre too.", "Densities of states are of both spins, and are converged to about 5%, except beside narrow peaks and in dips. Those at the Fermi level are averaged over about 0.1 eV, so beside a steep edge they take in its tail.", "The rest of the states lies in shells that aren't named, such as most elements' outer s, or in no orbital, as between the atoms. Most metals' empty p shells aren't projected on, so their neighbours' counts and shares take in part of that weight.", "The empty d shells of Sr and Ca are projected on for the shares, and not for the counts.", "The d shells of Sr and Ca are wide enough to take in part of the neighbours' states, so their weight at the Fermi level can be too high."], "values": {"filled_shells": {"Rh 4d": {"electrons_per_atom": 9.1, "centre_eV": -1.54, "lower_mark_eV": -2.0, "upper_mark_eV": -1.1}}, "states_at_the_fermi_level_per_eV_per_atom": 0.53, "mean_states_per_eV_per_atom_in_ranges_from_the_fermi_level": {"−1.5 to 0 eV": 1.23, "−0.3 to 0 eV": 0.54, "0 to 0.3 eV": 0.48, "0 to 1.5 eV": 0.76}, "shares_at_the_fermi_level_percent": {"Sr 4d": 28, "Ca 3d": 25, "Rh 4d": 15, "the rest": 32}, "states_at_the_fermi_level_per_eV_per_atom_of_its_element": {"Sr 4d": 0.52, "Ca 3d": 0.31, "Rh 4d": 0.27}}, "structure": {"cell": {"a": 12.339, "b": 4.205, "c": 8.903, "beta": 112.97}, "sites": [["Sr", "4i", 0.3351, 0, 0.1954], ["Ca", "2a", 0, 0, 0], ["Ca", "4i", 0.1324, 0, 0.425], ["Rh", "4i", 0.3385, 0, 0.7803]], "relaxed_in": "r²SCAN", "starting_structure": "a calculated one from the Alexandria database"}, "ground_state": {"method": "r²SCAN", "program": "our DFT code", "energy_above_hull_meV_per_atom": 43, "magnetic_order": "none"}, "notes_on_the_results": {"notes": ["Within 1.5 eV of the Fermi level the density of states, per eV and atom and averaged over about 0.1 eV, is highest (5.14) at the lower end of that range. Within 1.5 eV of the Fermi level it is lowest (0.41) at +0.30 eV."]}, "run_times": {"this_property": ["Our DFT code, r²SCAN single point with density of states, 2 runs (7 atoms, 10×10×10 k-mesh, 18×18×18 k-mesh for the density of states): 81 to 91 s each on 16 vCPUs (AMD EPYC).", "Of these, the runs added for the analysis of the shells (methods run: r²SCAN) used 24 vCPU-minutes.", "Of these, the runs added for the analysis of the Fermi level (methods run: r²SCAN) used 22 vCPU-minutes.", "A calculation may also rest on runs that weren't added for it."]}}